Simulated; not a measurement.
{"formula": "Li4MgGe2S7", "space_group": "Cc", "property": "spin–orbit splittings at the band edges", "method": {"name": "r²SCAN with spin–orbit coupling", "program": "dft", "known_error": "In our tests on 11 semiconductors with no atom heavier than tellurium, r²SCAN's split-off energies were typically 5% under the measured ones (in Carrier and Wei, arXiv:cond-mat/0403409), while its gaps are usually too narrow, and its spin splittings have had only one test against measurement (Sakano et al., arXiv:1205.3005)."}, "notes": ["The bands, and so the gap, were made self-consistent with spin–orbit coupling, with no atom moved.", "Coordinates of k are in the reciprocal axes of the conventional cell.", "The remaining notes are on the crystal's structure and ground state.", "The gap in r²SCAN is typically 20 to 30% too narrow, by our tests."], "structure": {"cell": {"a": 16.782, "b": 6.806, "c": 10.123, "beta": 93.76}, "sites": [["Li", "4a", 0, 0.1635, 0], ["Li", "4a", 0.0659, 0.3153, 0.3617], ["Li", "4a", 0.2109, 0.3316, 0.0769], ["Li", "4a", 0.3545, 0.3285, 0.7753], ["Mg", "4a", 0.2815, 0.1378, 0.4216], ["Ge", "4a", 0.1402, 0.1622, 0.703], ["Ge", "4a", 0.4273, 0.1763, 0.1341], ["S", "4a", 0.036, 0.3317, 0.786], ["S", "4a", 0.107, 0.1436, 0.1698], ["S", "4a", 0.1762, 0.3264, 0.5274], ["S", "4a", 0.2363, 0.1948, 0.8629], ["S", "4a", 0.3288, 0.3228, 0.2313], ["S", "4a", 0.3961, 0.1332, 0.5888], ["S", "4a", 0.4551, 0.3344, 0.9571]], "relaxed_in": "r²SCAN", "starting_structure": "a guess, made by putting other elements into another crystal's structure, and relaxing or resizing it with learned potentials"}, "values": {"r²SCAN_gap_without_the_coupling_eV": 3.13, "r²SCAN_gap_with_the_coupling_eV": 3.12, "valence_top_at": "Γ", "conduction_bottom_at": "near k = (0.44, 0.4, −0.33)", "valence_spin_splitting_meV": 0, "valence_spin_splitting_coefficient_α_eV_Å": "under 0.05", "conduction_spin_splitting_meV": 3}, "measured": ["Measured on Li4MgGe2S7 (monoclinic): band gap 4.12 eV."], "ground_state": {"method": "r²SCAN", "program": "dft", "energy_above_hull_meV_per_atom": 0, "magnetic_order": "none"}, "notes_on_the_results": {"notes": ["Without the coupling, neither edge is a threefold level that lies clear of the other bands, so no split-off energy is given.", "Spins at the valence edge: the band's two branches lie within 1 meV of each other. Near Γ they have no splitting that is linear in k, or one with a coefficient under 0.05 eV Å. The fit gives about 0.023, which is too small to be resolved here.", "Spins at the conduction edge: the band's two branches lie 2.8 meV apart. The edge lies 0.142 Å⁻¹ from the zone-boundary point k = (0.5, 0.5, −0.5), where time reversal makes them meet, and 19 meV lower than the band there. That is more than the splitting, so the edge has been moved by something else, and no linear coefficient describes it."]}, "run_times": {"this_property": ["r²SCAN+SOC single point with band energies (28 atoms, 24 k-points, with a search for the band edges over many further k-points): 2.3 min on 16 vCPUs (Intel Xeon)."]}}